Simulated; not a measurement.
{"formula": "CaTiSiO5", "space_group": "C2/c", "property": "the elastic constants, and the bulk, shear and Young's moduli", "method": {"name": "small strains, starting from the crystal as relaxed in optB86b-vdW", "program": "VASP 6.6.1", "run_in": "optB86b-vdW", "as_run": ["VASP strained the relaxed crystal, in optB86b-vdW."], "by_quantity": ["bulk modulus: optB86b-vdW, Hill's mean"], "in_general": "The cell is strained slightly along each independent direction, its atoms are relaxed, and the elastic constants are read from the stresses, in the ground state's own method and magnetic order. The moduli are Hill's means for a dense polycrystal at 0 K. They say how a perfect crystal gives at first, and nothing of when it yields or breaks. Our DFT code, VASP or ABINIT gives the forces and stresses, and our own scripts fit the constants to them. Outside our DFT code they also relax the atoms, and they correct VASP's stress for its cutoff."}, "notes": ["VASP strained the relaxed crystal, in optB86b-vdW."], "structure": {"cell": {"a": 6.568, "b": 8.724, "c": 7.04, "beta": 113.68}, "sites": [["Ca", "4e", 0, 0.3301, 0.25], ["Ti", "4a", 0, 0, 0], ["Si", "4e", 0, 0.6812, 0.25], ["O", "4e", 0, 0.071, 0.25], ["O", "8f", 0.1038, 0.2121, 0.617], ["O", "8f", 0.1848, 0.4355, 0.9134]], "relaxed_in": "optB86b-vdW", "starting_structure": "a calculated one from the Materials Project"}, "values": {"bulk_modulus_in_GPa": 130, "shear_modulus_in_GPa": 68, "Young's_modulus_in_GPa": 174}, "notes_on_the_results": {"notes": ["Elastic constants in GPa (atoms relaxed under strains of about 1%, x along a and y in the plane of a and b): C₁₁ = 202, C₁₂ = 76.9, C₁₃ = 62.2, C₂₂ = 310, C₂₃ = 86.0, C₃₃ = 243, C₄₄ = 48.7, C₅₅ = 100, C₆₆ = 63.2, C₁₅ = 46.0, C₂₅ = 7.8, C₃₅ = −16.7, C₄₆ = 27.9.", "A polycrystal, by Hill's mean: bulk modulus 130 GPa, shear modulus 68.0 GPa, Young's modulus 174 GPa, Poisson's ratio 0.28."]}, "run_times": {"this_calculation": ["The learned potential PET-OMat, finite-difference Hessian to precondition DFT's relaxation, 9 runs (16 atoms): 10 to 12 s each on 4 vCPUs, summing to 1.7 min.", "VASP, optB86b-vdW relaxation in a fixed cell for the elastic constants, 9 runs (16 atoms, 96 k-points): from 2.2 min (2 steps) to 6.1 min (3 steps) on 32 vCPUs, summing to 33 min.", "Together these used 18 vCPU-hours."]}}